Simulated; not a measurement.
{"reaction": "AuMe(vtms) → AuMe + SiMe3(vinyl)", "what": "Loss of vtms from methyl(vinyltrimethylsilane)gold as a neutral molecule, in the gas", "ligands": {"Me": "methyl", "vtms": "vinyltrimethylsilane"}, "about": "Each species is calculated as one uncharged molecule in vacuum, in its lowest form found, whatever its form in a real solid, liquid or vapour. Molecules are chosen to fill series, and some have never been made.", "series": ["Loss of L from AuMeL as a neutral molecule, in the gas"], "method": {"program": "The DFT code, in Gaussian basis sets, with all electrons and scalar relativity (X2C).", "structures": "Shapes, conformers and spins were searched with the learned potential OrbMol-v2. The lowest few of each spin were then relaxed in PBE0-D3(BJ), which also gave the harmonic vibrations. That used x2c-TZVPPall on C and H, and the energies' basis on other atoms.", "energies": "Single points on those structures, each with a search for lower electronic states, in x2c-TZVPPall (quadruple zeta from K on) with added diffuse functions, and with no counterpoise correction. Open shells are unrestricted, and so is a singlet where that lowers it. Each species has the spin that is lowest in ωB97M-V, which is the main method. ωB97M(2) is a double hybrid. Its second-order term can fail badly for a partly filled d shell, above all in the first row.", "CCSD(T)": "On restricted Hartree–Fock orbitals, in x2c-TZVPPall, plus MP2's change on going to x2c-QZVPPall with added diffuse functions. Hf to Hg instead have cc-pwCVTZ-PP and cc-pwCVQZ-PP, with core potentials. The valence is correlated, with any shells just under it, and the rest is frozen. It isn't extrapolated to a complete basis.", "thermal_terms": "An ideal gas at 1 bar, of rigid rotors with PBE0-D3(BJ)'s unscaled harmonic vibrations. The entropy of modes under about 100 cm⁻¹ is damped by Grimme's formula. Only one conformer counts, so entropies and free energies of floppy molecules are rough. All the methods share these terms, and the spin–orbit shift.", "charges_and_bond_orders": "Intrinsic charges and spin populations come from the DFT code's own form of intrinsic atomic orbitals, and bond orders are Wiberg–Mayer indices in similar orbitals.", "spin_orbit_coupling": "Its shift is that of self-consistent two-component PBE0, in a triple-zeta basis with spin–orbit core potentials on heavy atoms. A light degenerate radical has its first-order lowering instead, and a free F, Cl or Br atom has its hydride's shift plus that lowering (an atom's from the DFT code's built-in PBE atom)."}, "check_against_measurements": "On 25 measured binding enthalpies of neutral ligands (mostly CO on transition metals, and amines and ethers on group 13), ωB97M-V is off by a mean of 13 kJ/mol (12%), and misses the marks that were set beforehand. Its changes between like molecules are 52% off, and 23 of the 27 clear ones have the right sign. The other methods' mean errors are PBE0-D3(BJ) 14% (a miss), r²SCAN-D4 17% (a miss), ωB97M(2) 27% (a miss), CCSD(T) 9.9% on 18. CCSD(T)'s leaves out 2 cases with a free Cu atom or opposed spins, withheld by a rule made after this check showed that such values can be far off.", "check_of_the_search": "Of 139 random reactions that were searched again, with 2.5 times the effort and other random starts, 0 of 263 species and 2 of 32 saddles came out over 4 kJ/mol lower. The largest fall in a barrier was 41 kJ/mol (13%). The reaction enthalpies moved by a mean of 0.1 kJ/mol (0.04%). That leaves out 1 whose repeat hadn't ended.", "products_less_reactants": {"enthalpy_at_298_K_kJ_per_mol": {"ωB97M-V": 128.5, "PBE0-D3(BJ)": 130.2, "r²SCAN-D4": 133.5, "ωB97M(2)": 136.4, "CCSD(T)": 121.2}, "agreement": "The 5 values agree on its sign. They span 15 kJ/mol, or 12% of ωB97M-V's.", "its_parts_kJ_per_mol": {"ωB97M-V electronic energy": 129.3, "spin–orbit shift": 4.1, "PBE0-D3(BJ) zero-point energy": -4.7, "heating to 298 K": -0.2}, "PBE0-D3(BJ)_entropy_at_298_K_J_per_mol_K": 152, "ωB97M-V_Gibbs_energy_at_1_bar_kJ_per_mol": {"298 K": 83, "500 K": 50, "700 K": 18}, "D3(BJ)_dispersion's_part_of_PBE0's_value_kJ_per_mol": 14.7}, "the_broken_bond_in_PBE0-D3(BJ)": {"ligand": "vtms", "binds": "by 2 of its 2 possible donor atoms", "distances_Å": {"Au–C": [2.221, 2.235]}, "sum_of_those_bonds'_orders": 0.61, "ligand's_intrinsic_charge_e": -0.03, "ligand's_Bader_charge_e": 0.11, "electronic_energy_to_part_the_unrelaxed_fragments_kJ_per_mol": 147, "their_relaxation_afterwards_kJ_per_mol": {"the rest": -4, "the ligand": -12}}, "ceilings_on_the_rate": {"method": "A rough ceiling, as no path was searched: the equilibrium constant, times the rate at which the two products would rejoin if every collision of hard spheres 5 Å across did so, and at most kT/h. A barrier to rejoining, a change of spin or the need to line up makes the real rate lower, perhaps by powers of ten. It's the forward rate alone, in the high-pressure limit, so a small molecule at a reactor's pressure can be far slower, and a surface far faster. The rates aren't checked against measurements, and an error of 10 kJ/mol changes one 8-fold at 300 °C. The methods share their entropies, whose error can be tenfold too, and isn't in the spread.", "200 °C": {"log10_of_the_rate_per_s": {"ωB97M-V": 3.6, "PBE0-D3(BJ)": 3.4, "r²SCAN-D4": 3.1, "ωB97M(2)": 2.8, "CCSD(T)": 4.4}, "spread_across_methods_in_powers_of_ten": 1.7, "in_ωB97M-V": {"set_by": "the products' parting", "ΔH_kJ_per_mol": 126, "log10_of_the_prefactor_of_exp(−ΔH/RT)_per_s": 17.5}}, "300 °C": {"log10_of_the_rate_per_s": {"ωB97M-V": 6.1, "PBE0-D3(BJ)": 6.0, "r²SCAN-D4": 5.7, "ωB97M(2)": 5.4, "CCSD(T)": 6.8}, "spread_across_methods_in_powers_of_ten": 1.4, "in_ωB97M-V": {"set_by": "the products' parting", "ΔH_kJ_per_mol": 124, "log10_of_the_prefactor_of_exp(−ΔH/RT)_per_s": 17.5}}, "400 °C": {"log10_of_the_rate_per_s": {"ωB97M-V": 7.9, "PBE0-D3(BJ)": 7.7, "r²SCAN-D4": 7.5, "ωB97M(2)": 7.2, "CCSD(T)": 8.4}, "spread_across_methods_in_powers_of_ten": 1.2, "in_ωB97M-V": {"set_by": "the products' parting", "ΔH_kJ_per_mol": 123, "log10_of_the_prefactor_of_exp(−ΔH/RT)_per_s": 17.4}}}, "species": [{"species": "AuMe(vtms)", "name": "methyl(vinyltrimethylsilane)gold", "formula": "C6H15AuSi", "spin": "singlet", "starts_relaxed": {"by the learned potential": 48, "by DFT, until clearly higher": 1}, "in_PBE0-D3(BJ)": {"bonds_to_the_centre": [{"ligand": "Me", "count": 1, "distances_Å": {"Au–C": 2.039}, "bond_order": 0.78, "relaxed_force_constant_N_per_m": 251, "ligand's_intrinsic_charge_e": -0.41}, {"ligand": "vtms", "count": 1, "binds": "by 2 of its 2 possible donor atoms", "distances_Å": {"Au–C": [2.221, 2.235]}, "sum_of_those_bonds'_orders": 0.61, "ligand's_intrinsic_charge_e": -0.03}], "angles_degrees": {"C–Au–vtms": [180]}, "centre's_charge_e": {"intrinsic": 0.44, "Bader": 0.13}, "dipole_moment_D": 3.16, "highest_filled_level_eV": -6.65, "orbital_gap_eV": 5.35, "zero_point_energy_kJ_per_mol": 500.5, "entropy_at_298_K_J_per_mol_K": 501, "strongest_harmonic_infrared_bands_[cm⁻¹,km/mol]": [[858, 147], [870, 176], [1273, 84], [3034, 33], [3130, 44]], "atoms_Å": "Au 0.000 0.000 0.000; C -1.939 0.457 -0.434; H -2.622 -0.161 0.153; H -2.145 0.268 -1.491; H -2.157 1.507 -0.228; C 1.851 -0.501 1.122; C 2.177 -0.459 -0.210; Si 2.283 -1.955 -1.351; C 1.474 -1.538 -2.983; C 4.104 -2.308 -1.618; C 1.448 -3.415 -0.536; H 1.601 -1.437 1.610; H 2.042 0.338 1.783; H 2.603 0.476 -0.576; H 1.596 -2.360 -3.693; H 0.406 -1.351 -2.857; H 1.921 -0.645 -3.426; H 4.604 -2.542 -0.676; H 4.612 -1.450 -2.065; H 4.237 -3.160 -2.291; H 1.507 -4.292 -1.186; H 1.923 -3.676 0.412; H 0.393 -3.208 -0.345"}}, {"species": "AuMe", "name": "methylgold", "formula": "CH3Au", "spin": "singlet", "spins_tried": ["singlet", "triplet"], "starts_relaxed": {"by the learned potential": 22, "by DFT, until clearly higher": 10}, "in_PBE0-D3(BJ)": {"bonds_to_the_centre": [{"ligand": "Me", "count": 1, "distances_Å": {"Au–C": 2.001}, "bond_order": 1.03, "relaxed_force_constant_N_per_m": 252, "ligand's_intrinsic_charge_e": -0.14}], "centre's_charge_e": {"intrinsic": 0.14, "Bader": -0.01}, "dipole_moment_D": 0.39, "highest_filled_level_eV": -7.04, "orbital_gap_eV": 4.98, "zero_point_energy_kJ_per_mol": 93.6, "entropy_at_298_K_J_per_mol_K": 258, "strongest_harmonic_infrared_bands_[cm⁻¹,km/mol]": [[801, 59], [1202, 40], [1441, 2], [3059, 10], [3169, 2]], "atoms_Å": "Au 0.000 0.000 0.000; C -0.574 1.166 -1.521; H -1.550 1.582 -1.271; H -0.629 0.545 -2.413; H 0.170 1.953 -1.635"}}, {"species": "SiMe3(vinyl)", "name": "vinyltrimethylsilane", "formula": "C5H12Si", "smiles": "C=C[Si](C)(C)C", "spin": "singlet"}], "run_times": ["search over shapes, conformers and spins, with the learned potential OrbMol-v2, 3 runs (5 to 23 atoms): 20 to 147 s each on 4 vCPUs (AMD EPYC, Intel Xeon).", "PBE0-D3(BJ) relaxations and vibrations, in the DFT code, 2 runs (18 to 23 atoms): 46 to 440 s each on 8 vCPUs (AMD EPYC).", "single points in four functionals, with PBE0's charges and bond orders, in the DFT code, 2 runs (18 to 23 atoms): 44 to 231 s each on 8 vCPUs (AMD EPYC).", "PBE0-D3(BJ) relaxations and vibrations, in the DFT code (5 atoms): 449 s on 4 vCPUs (AMD EPYC).", "single points in four functionals, with PBE0's charges and bond orders, in the DFT code (5 atoms): 108 s on 4 vCPUs (AMD EPYC).", "PBE0 single points without and with spin–orbit coupling, in the DFT code (23 atoms): 22 s on 8 vCPUs (AMD EPYC).", "CCSD(T) in a triple-zeta basis, and MP2 in a quadruple-zeta one, in the DFT code (23 atoms): 30 s on one H200.", "PBE0 single points without and with spin–orbit coupling, in the DFT code, 2 runs (5 to 18 atoms): 8 to 10 s each on 4 vCPUs (AMD EPYC).", "CCSD(T) in a triple-zeta basis, and MP2 in a quadruple-zeta one, in the DFT code (5 atoms): 19 s on 8 vCPUs (AMD EPYC).", "CCSD(T) in a triple-zeta basis, and MP2 in a quadruple-zeta one, in the DFT code (18 atoms): 98 s on 16 vCPUs (AMD EPYC).", "PBE0-D3(BJ) single points of the two unrelaxed fragments, in the DFT code (5 atoms): 12 s on 8 vCPUs (AMD EPYC)."]}